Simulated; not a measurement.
{"material": "amorphous SiO₂/largely crystalline HfO₂ with an oxide layer of 50% Be and 50% Tm", "family": "dipole layers between amorphous silica and largely crystalline hafnia", "design": {"dopant": "Be", "codopant": "Tm", "share": 50}, "added_cations_1e14_per_cm2": {"Be": 3.63, "Tm": 3.63}, "method": "Learned potentials made this structure. NEP89 quenched the two films, and PET-MAD relaxed them, and then, with every mass set to 25 u, melted the middle of the stack at 5000 K, held it at 3200 K for 4.5 ps, cooled it to 1400 K in 9 ps and then to 100 K, and relaxed it. r²SCAN in our DFT code at 500 eV (PAW, Γ point, dipole correction) then relaxed it for up to 12 steps, towards 0.12 eV/Å. Atoms tagged 0 stayed where the potentials put them, and those tagged 2 moved as one body. The undoped stacks' and crystalline oxides' values were calculated beforehand in our DFT code, with the same PAW files. A threshold shift is the vacuum step of a blank, which is the same stack with a layer of HfO₂, less this stack's. The learned potential is poor for open 4f shells, so it melted Lu in place of Tm, and only the DFT relaxation tells the two apart. There Tm is trivalent, with its 4f electrons held in the core, so their levels are left out of the gap.", "check_against_measurements": "This method missed its check: for six elements, differences between mean shifts were 0.32 V off, where 0.25 was allowed and predicting no change gives 0.44. That supports a large change's direction, and not its size. The other quantities are unchecked. No measured shift was compared for Be. No measured shift was compared for Tm.", "limits": "There is no silicon channel, gate metal or fixed charge, and the layer was put at the interface by hand. The potentials have no explicit long-range electrostatics. PET-MAD's energies favour large dipoles more than r²SCAN's do, so it probably exaggerates differences between layers. The slab's free faces can set its gap. The melt's height is fixed by an assumed volume for each oxide, which the added thickness mostly repeats.", "note": "This is one small glass. Its step scatters from glass to glass by 0.6 to 1.2 V, depending on the layer, so only the mean of many is a prediction. A state's shares are as our DFT code divides it among the atoms, and another division would give other shares.", "caution": "Some of these results are doubtful; see the notes after them.", "zero_of_the_shifts": "The blank only adds HfO₂ to HfO₂, which should shift nothing, yet its vacuum step lies 0.26 ± 0.05 V from that of the stack with no layer, for an unknown cause. So the zero of these shifts is unsure by about that much, and those from the blank were mostly more negative than the measured ones. This layer's mean shift is negative from the blank and positive from the stack with no layer, so the calculation doesn't show which way it moves a threshold.", "threshold_shift_of_all_cells_V": {"mean": -0.06, "standard_error": 0.083, "cells": 127, "mean_from_the_stack_with_no_layer": 0.203}, "r2SCAN": {"vacuum_step_hafnia_less_silica_eV": -0.614, "slab_gap_eV": 3.926, "highest_filled_state_shares": {"Si": 0.01, "O": 0.94, "Hf": 0.05, "Be": 0.0, "Tm": 0.0}, "lowest_empty_state_shares": {"Si": 0.29, "O": 0.55, "Hf": 0.07, "Be": 0.01, "Tm": 0.08}, "threshold_shift_V": -1.239, "largest_force_left_eV_per_angstrom": 0.081, "dopants": {"Be": {"effective_coordination_number": 3.18, "oxygen_bond_angstrom": 1.579, "share_of_its_oxygens_on_Si": 0.38, "share_of_its_oxygens_on_Hf": 0.62}, "Tm": {"effective_coordination_number": 4.83, "oxygen_bond_angstrom": 2.182, "share_of_its_oxygens_on_Si": 0.6, "share_of_its_oxygens_on_Hf": 0.55}}, "Si_O_Si_bridges": 39, "oxygens_on_one_Si": 17, "O_O_bonds": 0}, "structure_from_the_learned_potentials": {"cell_angstrom": [10.5, 10.5, 28.0], "elements": "Si Si Si O O O O O Si O O O O O O O O O Si O Si O O O Si O O O O O Si O Si O O Si Si O Si Si Si O O O Si O O O Si O O Si O Si Si O O O O O O O O Si O O O Si Si O Si Si Hf O O Hf Hf O Hf O O O O O O Hf O Hf O Hf Hf O O Hf Hf O O O O Hf O O Hf O O O O Hf Hf Hf O Hf O O O O O Hf O O O O O Hf O Hf Hf O Hf O O O Hf O Hf O O O O O Hf O O O O O O O Be O Tm Be Tm O O Be Tm O O O Be Tm", "tags": "101000110010010110110100101010110101100011110110011011010001100101011000122122212221121222221212122211121121112211112121112121221111222221211121111111111111111111", "positions_angstrom": [[5.247, 9.342, 10.447], [5.356, 6.507, 5.673], [5.549, 1.547, 9.038], [4.18, 5.397, 5.512], [1.628, 4.806, 5.44], [1.114, 8.47, 7.607], [4.9, 2.324, 10.332], [1.18, 7.161, 17.35], [8.049, 5.33, 5.885], [6.78, 2.412, 8.338], [1.699, 9.647, 12.283], [6.089, 2.103, 5.821], [2.906, 4.525, 7.736], [3.231, 3.549, 11.921], [0.042, 10.028, 5.808], [10.185, 1.733, 12.415], [3.813, 5.316, 10.171], [6.75, 5.894, 5.08], [2.834, 5.627, 8.935], [5.612, 8.857, 11.922], [1.043, 8.726, 6.015], [5.558, 8.048, 9.533], [2.514, 9.02, 5.456], [9.442, 9.755, 8.141], [0.522, 1.713, 9.291], [4.476, 9.098, 7.359], [3.632, 9.619, 10.329], [7.927, 3.803, 6.393], [4.741, 2.335, 16.167], [8.487, 1.21, 6.59], [0.297, 4.678, 10.129], [1.732, 0.997, 10.082], [0.017, 8.71, 8.765], [10.292, 7.628, 12.247], [3.513, 2.834, 5.799], [2.47, 10.445, 11.061], [9.112, 2.058, 11.335], [0.571, 7.324, 5.354], [4.574, 1.642, 6.172], [4.758, 7.742, 8.193], [4.331, 2.298, 11.861], [9.53, 1.424, 9.924], [5.992, 0.128, 9.742], [3.335, 0.992, 12.115], [0.358, 5.767, 5.793], [0.73, 9.128, 10.13], [2.475, 9.216, 18.557], [5.62, 6.753, 7.256], [9.351, 6.058, 8.319], [0.838, 3.261, 9.6], [9.312, 4.952, 9.514], [4.083, 9.208, 5.778], [2.779, 5.933, 12.721], [2.586, 5.841, 14.379], [9.804, 0.37, 7.012], [9.589, 7.432, 9.088], [4.896, 7.964, 5.054], [0.142, 5.61, 7.414], [4.504, 1.344, 7.777], [6.135, 0.256, 13.431], [5.324, 5.339, 12.243], [0.369, 1.413, 7.717], [4.37, 0.25, 5.354], [3.848, 5.13, 11.77], [9.456, 5.36, 5.058], [1.388, 5.772, 9.679], [3.315, 7.041, 8.359], [1.571, 8.696, 17.233], [5.794, 9.197, 13.525], [8.207, 6.273, 7.205], [3.06, 4.377, 6.113], [7.349, 2.369, 6.802], [6.29, 1.624, 14.937], [9.958, 5.229, 22.89], [6.461, 8.036, 22.945], [8.203, 5.776, 18.495], [1.211, 9.187, 22.514], [9.96, 10.478, 22.891], [8.208, 3.936, 22.519], [6.427, 8.808, 19.377], [1.21, 7.717, 21.124], [1.208, 5.192, 20.932], [2.958, 5.229, 22.886], [0.209, 4.597, 11.755], [7.558, 7.432, 17.062], [2.96, 1.353, 21.416], [0.411, 9.792, 17.351], [8.212, 9.186, 22.519], [6.456, 2.786, 22.946], [6.459, 1.35, 21.421], [1.209, 3.937, 22.514], [8.207, 2.465, 21.132], [4.824, 7.995, 17.11], [2.96, 6.603, 21.416], [1.287, 0.541, 18.682], [4.718, 10.442, 20.933], [6.333, 6.037, 19.276], [2.96, 8.039, 22.941], [4.715, 5.193, 20.934], [4.71, 3.936, 22.516], [7.449, 2.343, 16.604], [10.09, 2.472, 16.786], [4.416, 8.603, 18.976], [8.21, 7.716, 21.13], [4.371, 9.038, 14.356], [2.2, 1.476, 17.169], [8.209, 5.189, 20.936], [1.421, 2.908, 16.124], [6.674, 9.262, 17.245], [4.651, 1.83, 18.237], [4.712, 7.717, 21.128], [9.957, 1.35, 21.418], [8.099, 10.287, 18.257], [7.797, 2.745, 14.156], [3.132, 6.658, 19.307], [6.442, 1.712, 19.261], [8.209, 10.44, 20.936], [7.348, 6.514, 15.275], [6.459, 5.227, 22.893], [10.059, 1.373, 19.318], [3.059, 1.387, 19.397], [3.706, 6.515, 15.308], [1.208, 10.442, 20.932], [10.283, 5.999, 13.198], [9.963, 8.038, 22.942], [1.416, 5.793, 18.701], [4.713, 9.187, 22.516], [1.207, 2.466, 21.125], [8.843, 3.55, 15.673], [6.757, 8.079, 14.208], [4.942, 10.358, 17.938], [1.112, 6.453, 14.56], [6.461, 6.6, 21.42], [4.71, 2.467, 21.126], [9.959, 6.601, 21.418], [6.46, 10.477, 22.895], [2.961, 10.479, 22.884], [8.405, 5.636, 13.722], [2.958, 2.789, 22.94], [1.962, 4.381, 17.443], [8.294, 1.921, 18.382], [6.829, 10.448, 15.777], [9.96, 2.788, 22.943], [8.716, 5.388, 16.43], [6.167, 4.967, 15.211], [1.849, 1.621, 14.518], [5.323, 2.616, 13.075], [8.428, 3.88, 18.556], [5.166, 5.011, 19.401], [7.891, 2.996, 11.36], [6.898, 4.17, 12.85], [7.659, 9.717, 19.605], [1.306, 2.947, 13.022], [0.065, 3.839, 14.515], [4.747, 3.978, 18.349], [0.605, 8.687, 11.586], [4.403, 4.523, 16.306], [2.456, 8.879, 15.878], [2.704, 4.235, 14.777], [9.972, 6.344, 19.262], [3.921, 8.068, 15.72], [2.549, 10.186, 14.222]]}, "structure_after_r2SCAN": {"cell_angstrom": [10.5, 10.5, 28.0], "elements": "Si Si Si O O O O O Si O O O O O O O O O Si O Si O O O Si O O O O O Si O Si O O Si Si O Si Si Si O O O Si O O O Si O O Si O Si Si O O O O O O O O Si O O O Si Si O Si Si Hf O O Hf Hf O Hf O O O O O O Hf O Hf O Hf Hf O O Hf Hf O O O O Hf O O Hf O O O O Hf Hf Hf O Hf O O O O O Hf O O O O O Hf O Hf Hf O Hf O O O Hf O Hf O O O O O Hf O O O O O O O Be O Tm Be Tm O O Be Tm O O O Be Tm", "tags": "101000110010010110110100101010110101100011110110011011010001100101011000122122212221121222221212122211121121112211112121112121221111222221211121111111111111111111", "positions_angstrom": [[5.324, 9.373, 10.409], [5.356, 6.507, 5.673], [5.57, 1.546, 9.024], [4.18, 5.397, 5.512], [1.628, 4.806, 5.44], [1.114, 8.47, 7.607], [4.969, 2.334, 10.322], [1.529, 7.347, 17.342], [8.049, 5.33, 5.885], [6.78, 2.412, 8.338], [1.828, 9.737, 12.256], [6.089, 2.103, 5.821], [2.906, 4.525, 7.736], [3.347, 3.58, 11.937], [0.042, 10.028, 5.808], [10.199, 1.724, 12.429], [3.846, 5.307, 10.146], [6.75, 5.894, 5.08], [2.845, 5.624, 8.935], [5.728, 8.963, 11.886], [1.043, 8.726, 6.015], [5.569, 8.044, 9.527], [2.514, 9.02, 5.456], [9.442, 9.755, 8.141], [0.546, 1.705, 9.3], [4.476, 9.098, 7.359], [3.716, 9.694, 10.292], [7.927, 3.803, 6.393], [5.09, 2.508, 16.098], [8.487, 1.21, 6.59], [0.309, 4.686, 10.118], [1.806, 1.068, 10.11], [0.017, 8.71, 8.765], [10.534, 7.654, 12.241], [3.513, 2.834, 5.799], [2.611, 10.546, 11.068], [9.108, 2.007, 11.353], [0.571, 7.324, 5.354], [4.574, 1.642, 6.172], [4.758, 7.742, 8.193], [4.486, 2.367, 11.878], [9.572, 1.38, 9.95], [6.066, 0.128, 9.664], [3.506, 1.042, 12.132], [0.358, 5.767, 5.793], [0.73, 9.175, 10.103], [2.858, 9.411, 18.507], [5.62, 6.753, 7.256], [9.351, 6.058, 8.319], [0.828, 3.265, 9.58], [9.319, 4.956, 9.512], [4.083, 9.208, 5.778], [2.861, 5.995, 12.684], [2.802, 5.989, 14.369], [9.804, 0.37, 7.012], [9.591, 7.432, 9.081], [4.896, 7.964, 5.054], [0.142, 5.61, 7.414], [4.504, 1.344, 7.777], [6.558, 0.402, 13.258], [5.401, 5.39, 12.197], [0.369, 1.413, 7.717], [4.37, 0.25, 5.354], [3.921, 5.163, 11.747], [9.456, 5.36, 5.058], [1.4, 5.776, 9.658], [3.315, 7.041, 8.359], [1.929, 8.873, 17.216], [6.085, 9.38, 13.446], [8.207, 6.273, 7.205], [3.06, 4.377, 6.113], [7.349, 2.369, 6.802], [6.598, 1.735, 14.852], [10.336, 5.407, 22.814], [6.839, 8.214, 22.869], [8.56, 6.014, 18.354], [1.589, 9.365, 22.438], [10.338, 10.657, 22.815], [8.586, 4.114, 22.443], [6.797, 8.984, 19.319], [1.588, 7.895, 21.048], [1.586, 5.371, 20.856], [3.336, 5.407, 22.809], [0.282, 4.621, 11.735], [7.908, 7.628, 16.985], [3.338, 1.531, 21.339], [0.774, 9.979, 17.313], [8.59, 9.364, 22.442], [6.834, 2.964, 22.87], [6.837, 1.528, 21.345], [1.587, 4.115, 22.438], [8.585, 2.644, 21.056], [5.172, 8.148, 17.033], [3.338, 6.781, 21.34], [1.662, 0.744, 18.62], [5.096, 10.62, 20.857], [6.703, 6.218, 19.186], [3.338, 8.217, 22.865], [5.093, 5.371, 20.858], [5.088, 4.115, 22.44], [7.774, 2.364, 16.536], [10.4, 2.663, 16.744], [4.788, 8.747, 18.906], [8.588, 7.894, 21.054], [4.688, 9.307, 14.333], [2.546, 1.695, 17.097], [8.587, 5.368, 20.859], [1.709, 3.095, 16.057], [7.03, 9.459, 17.176], [5.02, 2.003, 18.16], [5.09, 7.895, 21.051], [10.335, 1.529, 21.342], [8.456, 10.479, 18.181], [8.031, 2.959, 14.131], [3.505, 6.845, 19.233], [6.805, 1.897, 19.201], [8.587, 10.619, 20.86], [7.651, 6.706, 15.183], [6.837, 5.405, 22.817], [10.434, 1.586, 19.248], [3.435, 1.574, 19.32], [3.992, 6.705, 15.18], [1.586, 10.62, 20.856], [10.535, 6.047, 13.215], [10.341, 8.216, 22.866], [1.781, 5.957, 18.658], [5.091, 9.365, 22.44], [1.585, 2.644, 21.048], [9.076, 3.717, 15.696], [7.029, 8.222, 14.079], [5.32, 10.533, 17.866], [1.335, 6.587, 14.603], [6.839, 6.778, 21.343], [5.088, 2.646, 21.05], [10.337, 6.78, 21.341], [6.838, 10.655, 22.818], [3.339, 10.658, 22.808], [8.608, 5.811, 13.594], [3.336, 2.967, 22.864], [2.302, 4.555, 17.395], [8.65, 2.092, 18.334], [7.134, 10.527, 15.62], [10.338, 2.966, 22.867], [9.092, 5.634, 16.281], [6.476, 5.157, 15.173], [2.038, 1.756, 14.465], [5.506, 2.711, 13.058], [8.682, 4.093, 18.282], [5.551, 5.182, 19.331], [7.93, 3.005, 11.329], [7.081, 4.344, 12.813], [8.024, 9.899, 19.534], [1.349, 2.946, 12.918], [0.282, 3.979, 14.444], [5.108, 4.15, 18.289], [0.738, 8.768, 11.563], [4.693, 4.695, 16.252], [2.803, 9.037, 15.858], [2.976, 4.401, 14.788], [10.328, 6.485, 19.183], [4.252, 8.25, 15.647], [2.776, 10.328, 14.189]]}, "notes_on_the_results": {"known_limit": "Where our DFT code holds a lanthanide's 4f shell in the core, it uses pslibrary's PAW files with an added f projector. That projector was set by agreement with VASP, so a repeat in VASP isn't wholly independent. "}, "run_times": ["melt and quench of 2 cells with the learned potential PET-MAD, 64 runs (162 atoms): 2,083 to 5,245 s each on 4 vCPUs (AMD EPYC, Intel Xeon).", "r²SCAN relaxation in our DFT code, 128 runs (162 atoms): 116 to 1,040 s each on 16 vCPUs (AMD EPYC, Intel Xeon).", "HSE06 single point in our DFT code, 4 runs (162 atoms): 441 to 1,067 s each on 16 vCPUs (AMD EPYC, Intel Xeon)."]}